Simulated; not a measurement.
{"formula": "AmCl3·6H2O", "space_group": "P2/c", "property": "Bader charges", "method": {"name": "r²SCAN+rVV10, with Bader's analysis of the density", "program": "our DFT code", "known_error": "In our tests on over 100 crystals, our DFT code's and VASP's mean charges of an element differed by 0.01 e in the median, and by about 0.3 e at most, in perchlorates, where our DFT code's match a calculation with all the electrons."}, "notes": ["A Bader charge is not an oxidation state: in a salt it's usually smaller, and in an alloy it also counts how the atoms share the space.", "Our own script averages the atoms' charges, and gives any maximum of the density on a bond between two like atoms of a non-metal or metalloid to those atoms.", "The values leave out spin–orbit coupling.", "The remaining notes are on the crystal's structure and ground state.", "Nearly all the compounds of Am from which the hull is built are copies of like elements' compounds, so a missing competing phase is likelier than usual.", "A partly filled 5f shell has several states in r²SCAN, and a calculation can end in one that is up to 0.1 eV per atom above the lowest, with another gap and another ranking of the magnetic orders. In our tests against measurement, r²SCAN bound trivalent americium too weakly, by about 0.8 eV for each Am atom, and tetravalent by 0.4. So it can make americium divalent where it really isn't.", "The ground state's moments on americium are the spins alone, without the orbital moments that spin–orbit coupling brings. In trivalent americium, the usual kind, the orbital moment cancels the spin, so americium may really have no moment.", "r²SCAN puts the filled 5f levels of americium too high and the empty ones too low, so the real gap may be much wider than r²SCAN's, as it was by 1.5 to 2 eV in our tests of three dioxides.", "The ground state's two gaps alone don't show whether spin–orbit coupling has inverted the bands.", "With spin–orbit coupling a gap in r²SCAN+rVV10 is usually too narrow, unless the bands are inverted, so it needn't be nearer the real one than the gap without.", "r²SCAN+rVV10 can choose the wrong magnetic order, or give one to a crystal that really has none."], "caution": "The crystal's structure or ground state is in some doubt; see the notes after the results.", "structure": {"cell": {"a": 7.969, "b": 6.422, "c": 12.052, "beta": 127.75}, "sites": [["Am", "2e", 0, 0.1463, 0.25], ["O", "4g", 0.0567, 0.4207, 0.1371], ["O", "4g", 0.2657, 0.0372, 0.2187], ["O", "4g", 0.3327, 0.3145, 0.4385], ["H", "4g", 0.0289, 0.4522, 0.893], ["H", "4g", 0.1996, 0.467, 0.1754], ["H", "4g", 0.2535, 0.0843, 0.1366], ["H", "4g", 0.3308, 0.1001, 0.7406], ["H", "4g", 0.3718, 0.3519, 0.5301], ["H", "4g", 0.4643, 0.2632, 0.4585], ["Cl", "2f", 0.5, 0.6118, 0.25], ["Cl", "4g", 0.2153, 0.173, 0.9504]], "relaxed_in": "r²SCAN+rVV10", "starting_structure": "a guess, made by putting other elements into another crystal's structure, with its cell estimated from like compounds, by learned potentials and a fit to DFT's volumes"}, "values": {"mean_charges_e": {"Am": 2.24, "O": -1.24, "H": 0.62, "Cl": -0.73}, "mean_basin_volumes_Å3": {"Am": 17.6, "O": 17.4, "H": 2.1, "Cl": 32.4}}, "ground_state": {"method": "r²SCAN+rVV10", "program": "our DFT code", "energy_above_hull_meV_per_atom": 0, "magnetic_order": "ferromagnetic", "kind_of_order_is_decided_in_this_method": false}, "notes_on_the_results": {"notes": ["The remaining notes are on the crystal's structure and ground state.", "The magnetic order is undecided, since the lowest states are too close to rank with confidence."]}, "run_times": {"this_property": ["Our DFT code, r²SCAN+rVV10 single point with Bader charges (44 atoms, 80 k-points, spin-polarised): 95 s on 16 vCPUs (Intel Xeon)."]}}